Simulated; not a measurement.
{"material": "amorphous SiO₂/largely crystalline HfO₂ with an oxide layer of 75% B and 25% In", "family": "dipole layers between amorphous silica and largely crystalline hafnia", "design": {"dopant": "B", "codopant": "In", "share": 25}, "added_cations_1e14_per_cm2": {"B": 5.44, "In": 1.81}, "method": "Learned potentials made this structure. NEP89 quenched the two films, and PET-MAD relaxed them, and then, with every mass set to 25 u, melted the middle of the stack at 5000 K, held it at 3200 K for 4.5 ps, cooled it to 1400 K in 9 ps and then to 100 K, and relaxed it. r²SCAN at 500 eV (PAW, Γ point, dipole correction) then relaxed it for up to 12 steps, towards 0.12 eV/Å. Atoms tagged 0 stayed where the potentials put them, and those tagged 2 moved as one body. The undoped stacks' and crystalline oxides' values were calculated beforehand in the DFT code, with the same PAW files. A threshold shift is the vacuum step of a blank, which is the same stack with a layer of HfO₂, less this stack's.", "check_against_measurements": "This method missed its check: for six elements, differences between mean shifts were 0.32 V off, where 0.25 was allowed and predicting no change gives 0.44. That supports a large change's direction, and not its size. The other quantities are unchecked. No measured shift was compared for B. No measured shift was compared for In.", "limits": "There is no silicon channel, gate metal or fixed charge, and the layer was put at the interface by hand. The potentials have no explicit long-range electrostatics. PET-MAD's energies favour large dipoles more than r²SCAN's do, so it probably exaggerates differences between layers. The slab's free faces can set its gap. The melt's height is fixed by an assumed volume for each oxide, which the added thickness mostly repeats.", "note": "This is one small glass. Its step scatters from glass to glass by 0.6 to 1.2 V, depending on the layer, so only the mean of many is a prediction. A state's shares are as the DFT code divides it among the atoms, and another division would give other shares.", "zero_of_the_shifts": "The blank only adds HfO₂ to HfO₂, which should shift nothing, yet its vacuum step lies 0.26 ± 0.05 V from that of the stack with no layer, for an unknown cause. So the zero of these shifts is unsure by about that much, and those from the blank were mostly more negative than the measured ones. This layer's mean shift is negative from the blank and positive from the stack with no layer, so the calculation doesn't show which way it moves a threshold.", "threshold_shift_of_all_cells_V": {"mean": -0.153, "standard_error": 0.076, "cells": 126, "mean_from_the_stack_with_no_layer": 0.111}, "r2SCAN": {"vacuum_step_hafnia_less_silica_eV": -1.591, "slab_gap_eV": 3.917, "highest_filled_state_shares": {"Si": 0.03, "O": 0.96, "Hf": 0.0, "B": 0.0, "In": 0.01}, "lowest_empty_state_shares": {"Si": 0.0, "O": 0.45, "Hf": 0.55, "B": 0.0, "In": 0.0}, "threshold_shift_V": 0.051, "largest_force_left_eV_per_angstrom": 0.107, "dopants": {"B": {"effective_coordination_number": 2.96, "oxygen_bond_angstrom": 1.376, "share_of_its_oxygens_on_Si": 0.31, "share_of_its_oxygens_on_Hf": 0.62}, "In": {"effective_coordination_number": 3.72, "oxygen_bond_angstrom": 2.036, "share_of_its_oxygens_on_Si": 0.62, "share_of_its_oxygens_on_Hf": 0.38}}, "Si_O_Si_bridges": 40, "oxygens_on_one_Si": 16, "O_O_bonds": 0}, "structure_from_the_learned_potentials": {"cell_angstrom": [10.5, 10.5, 29.0], "elements": "Si O Si O O O O Si Si Si O Si Si O O O O O Si O O O Si Si O O Si O O Si Si O Si O O O O O Si O O Si O O O O O Si Si O O O O Si Si O O O O O O Si Si O O O O Si O Si O O O Hf Hf O Hf Hf O Hf Hf O O O O O O O O O Hf Hf Hf O O O O O O O Hf Hf Hf Hf O O O O Hf O O O Hf O O Hf O O O O O Hf O O O O O Hf O O O O Hf O Hf Hf Hf Hf O O O O O Hf O O B O O O O B O O B O B O O O B In B In", "tags": "11111001000011011001110101010110000100111000010100101100000111001011101122211121121121111122211112121112121211111212221211212212111211111211122111111111111111111111", "positions_angstrom": [[7.367, 6.538, 10.039], [1.937, 8.036, 10.75], [0.359, 2.929, 13.48], [4.004, 9.669, 10.955], [7.467, 10.345, 10.059], [4.228, 0.771, 6.064], [3.615, 0.023, 8.418], [10.211, 5.589, 9.975], [8.544, 1.323, 6.18], [1.654, 8.799, 6.684], [7.317, 7.693, 6.161], [6.32, 3.353, 6.216], [8.938, 8.985, 13.916], [6.952, 2.964, 10.149], [10.498, 6.438, 8.605], [8.468, 9.184, 12.349], [6.674, 5.369, 10.922], [3.289, 8.769, 6.515], [4.272, 9.977, 7.033], [6.822, 7.95, 10.623], [0.347, 2.338, 11.945], [2.982, 7.264, 13.36], [1.027, 1.058, 5.895], [5.636, 2.705, 9.275], [3.034, 5.487, 8.081], [5.069, 1.366, 9.981], [7.544, 6.204, 6.803], [8.908, 6.377, 10.501], [8.376, 9.32, 8.044], [4.841, 0.504, 11.362], [7.129, 3.9, 11.461], [3.107, 3.1, 7.19], [0.102, 6.146, 7.025], [7.594, 2.522, 5.631], [7.888, 10.376, 5.764], [9.982, 3.975, 9.777], [9.104, 5.886, 6.496], [1.35, 9.315, 8.226], [2.431, 9.503, 11.188], [9.503, 1.206, 10.023], [0.914, 5.935, 10.99], [2.081, 4.222, 7.725], [1.308, 1.248, 7.5], [0.946, 4.78, 6.718], [2.177, 1.953, 5.117], [2.237, 9.535, 12.851], [8.712, 1.345, 7.824], [7.234, 9.37, 11.33], [7.343, 9.203, 6.764], [6.665, 4.953, 6.223], [8.654, 3.432, 11.78], [1.139, 9.95, 5.637], [6.114, 10.267, 12.082], [3.323, 4.84, 9.573], [8.544, 0.18, 8.948], [5.803, 9.532, 7.156], [6.145, 2.661, 7.694], [0.892, 7.412, 6.375], [7.179, 6.339, 8.382], [0.627, 4.499, 13.397], [2.007, 3.819, 9.342], [9.745, 2.65, 10.782], [2.012, 0.276, 8.612], [4.918, 3.121, 5.379], [1.418, 2.096, 14.368], [10.025, 1.533, 5.535], [1.77, 0.21, 10.25], [1.877, 5.675, 16.882], [4.656, 3.958, 9.596], [3.613, 2.255, 5.89], [3.24, 6.004, 10.684], [7.992, 6.676, 17.286], [2.002, 9.659, 22.034], [9.008, 7.987, 23.165], [0.269, 5.551, 21.556], [0.394, 6.408, 19.655], [8.893, 2.694, 21.005], [7.321, 4.707, 17.934], [9.018, 4.561, 22.062], [3.981, 4.345, 18.362], [5.493, 7.521, 18.997], [7.259, 6.742, 23.292], [7.683, 8.387, 14.764], [6.345, 0.262, 17.853], [5.506, 1.595, 22.739], [2.216, 7.197, 17.392], [0.201, 8.861, 19.026], [5.33, 8.079, 16.962], [9.316, 2.091, 19.129], [8.698, 10.44, 17.68], [3.749, 0.26, 22.572], [7.25, 0.259, 22.583], [5.506, 7.996, 23.158], [7.35, 8.818, 18.894], [3.783, 3.713, 20.312], [0.356, 0.886, 20.717], [1.606, 2.054, 18.961], [3.761, 9.182, 23.875], [4.255, 0.339, 15.862], [9.009, 1.591, 22.755], [9.009, 1.35, 15.876], [10.368, 3.519, 18.129], [3.606, 9.137, 16.803], [3.769, 5.554, 21.555], [9.162, 5.003, 18.828], [2.008, 1.595, 22.737], [3.764, 8.687, 18.956], [1.997, 7.088, 21.358], [5.47, 1.703, 16.794], [5.765, 3.21, 18.211], [7.215, 6.328, 19.676], [4.105, 1.44, 12.421], [2.037, 2.616, 20.996], [5.519, 4.568, 22.052], [3.59, 2.185, 17.764], [0.248, 0.257, 22.582], [5.499, 7.088, 21.352], [3.758, 6.74, 23.295], [3.574, 6.149, 19.598], [0.254, 9.177, 23.883], [2.685, 8.842, 15.09], [6.763, 6.892, 15.577], [7.248, 9.18, 23.883], [1.802, 4.566, 18.111], [2.018, 4.565, 22.053], [0.259, 6.736, 23.301], [7.231, 3.764, 20.385], [7.274, 5.552, 21.554], [0.281, 3.629, 20.514], [3.803, 1.325, 20.812], [8.202, 5.691, 14.406], [5.508, 9.66, 22.023], [7.537, 3.809, 14.552], [0.513, 5.503, 16.118], [0.059, 0.418, 18.703], [9.017, 7.145, 19.091], [5.551, 2.592, 21.02], [2.005, 7.991, 23.163], [3.34, 5.02, 16.314], [5.113, 6.924, 14.421], [0.121, 1.665, 17.007], [9.012, 7.084, 21.357], [9.002, 9.655, 22.037], [1.943, 7.731, 19.396], [9.387, 2.733, 14.344], [8.689, 3.478, 16.87], [3.966, 6.445, 13.927], [7.19, 1.315, 20.828], [5.436, 5.708, 18.105], [4.278, 3.067, 15.267], [10.239, 8.031, 13.952], [3.822, 4.34, 15.124], [2.236, 0.109, 17.843], [6.494, 4.773, 15.987], [7.451, 10.003, 18.167], [7.026, 1.932, 15.541], [2.616, 8.543, 13.762], [9.291, 10.399, 14.637], [6.447, 3.686, 12.914], [3.717, 5.067, 13.989], [2.54, 1.421, 18.135], [3.281, 1.397, 14.226], [2.041, 6.691, 10.848], [10.247, 6.062, 14.235]]}, "structure_after_r2SCAN": {"cell_angstrom": [10.5, 10.5, 29.0], "elements": "Si O Si O O O O Si Si Si O Si Si O O O O O Si O O O Si Si O O Si O O Si Si O Si O O O O O Si O O Si O O O O O Si Si O O O O Si Si O O O O O O Si Si O O O O Si O Si O O O Hf Hf O Hf Hf O Hf Hf O O O O O O O O O Hf Hf Hf O O O O O O O Hf Hf Hf Hf O O O O Hf O O O Hf O O Hf O O O O O Hf O O O O O Hf O O O O Hf O Hf Hf Hf Hf O O O O O Hf O O B O O O O B O O B O B O O O B In B In", "tags": "11111001000011011001110101010110000100111000010100101100000111001011101122211121121121111122211112121112121211111212221211212212111211111211122111111111111111111111", "positions_angstrom": [[7.326, 6.553, 10.018], [1.878, 8.05, 10.679], [0.221, 2.986, 13.406], [3.947, 9.657, 10.929], [7.363, 10.397, 9.965], [4.228, 0.771, 6.064], [3.615, 0.023, 8.418], [10.169, 5.595, 9.962], [8.544, 1.323, 6.18], [1.654, 8.799, 6.684], [7.317, 7.693, 6.161], [6.32, 3.353, 6.216], [8.872, 9.06, 13.722], [6.923, 2.975, 10.099], [10.498, 6.438, 8.605], [8.465, 9.241, 12.148], [6.6, 5.398, 10.88], [3.289, 8.769, 6.515], [4.272, 9.977, 7.033], [6.763, 7.972, 10.556], [0.277, 2.372, 11.891], [2.704, 7.302, 13.241], [1.027, 1.058, 5.895], [5.597, 2.708, 9.249], [3.034, 5.487, 8.081], [5.035, 1.363, 9.934], [7.544, 6.204, 6.803], [8.861, 6.368, 10.498], [8.376, 9.32, 8.044], [4.784, 0.503, 11.303], [7.058, 3.927, 11.393], [3.107, 3.1, 7.19], [0.102, 6.146, 7.025], [7.594, 2.522, 5.631], [7.888, 10.376, 5.764], [9.948, 3.984, 9.718], [9.104, 5.886, 6.496], [1.35, 9.315, 8.226], [2.364, 9.516, 11.116], [9.454, 1.196, 10.034], [0.842, 5.961, 11.006], [2.081, 4.222, 7.725], [1.308, 1.248, 7.5], [0.946, 4.78, 6.718], [2.177, 1.953, 5.117], [2.079, 9.614, 12.748], [8.712, 1.345, 7.824], [7.16, 9.408, 11.223], [7.343, 9.203, 6.764], [6.665, 4.953, 6.223], [8.598, 3.502, 11.707], [1.139, 9.95, 5.637], [6.061, 10.277, 12.028], [3.292, 4.847, 9.578], [8.544, 0.18, 8.948], [5.803, 9.532, 7.156], [6.145, 2.661, 7.694], [0.892, 7.412, 6.375], [7.179, 6.339, 8.382], [0.55, 4.545, 13.329], [1.98, 3.828, 9.337], [9.681, 2.676, 10.729], [2.012, 0.276, 8.612], [4.918, 3.121, 5.379], [1.238, 2.151, 14.336], [10.025, 1.533, 5.535], [1.732, 0.257, 10.225], [1.613, 5.771, 16.641], [4.622, 3.958, 9.603], [3.613, 2.255, 5.89], [3.175, 6.011, 10.684], [7.74, 6.809, 17.019], [1.738, 9.808, 21.728], [8.744, 8.137, 22.858], [0.005, 5.7, 21.25], [0.151, 6.546, 19.355], [8.635, 2.846, 20.696], [7.057, 4.838, 17.705], [8.754, 4.711, 21.755], [3.72, 4.454, 18.082], [5.247, 7.631, 18.721], [6.995, 6.892, 22.986], [7.57, 8.505, 14.527], [6.068, 0.354, 17.605], [5.242, 1.745, 22.432], [1.942, 7.289, 17.14], [-0.079, 8.997, 18.732], [5.107, 8.178, 16.71], [9.05, 2.257, 18.825], [8.426, 10.568, 17.411], [3.485, 0.41, 22.265], [6.986, 0.409, 22.276], [5.242, 8.146, 22.851], [7.111, 8.943, 18.642], [3.519, 3.849, 20.032], [0.061, 1.032, 20.422], [1.342, 2.187, 18.691], [3.497, 9.332, 23.568], [4.054, 0.424, 15.632], [8.745, 1.741, 22.448], [8.77, 1.39, 15.634], [10.111, 3.687, 17.808], [3.405, 9.269, 16.596], [3.505, 5.704, 21.248], [8.909, 5.141, 18.568], [1.744, 1.745, 22.43], [3.516, 8.812, 18.706], [1.733, 7.238, 21.051], [5.234, 1.822, 16.543], [5.515, 3.306, 17.971], [6.964, 6.476, 19.387], [4.037, 1.467, 12.322], [1.773, 2.78, 20.702], [5.255, 4.718, 21.745], [3.338, 2.299, 17.512], [-0.016, 0.407, 22.275], [5.235, 7.237, 21.046], [3.494, 6.89, 22.989], [3.305, 6.278, 19.306], [-0.01, 9.327, 23.576], [2.422, 8.888, 14.962], [6.572, 7.026, 15.289], [6.984, 9.33, 23.576], [1.57, 4.678, 17.881], [1.754, 4.715, 21.746], [-0.005, 6.886, 22.995], [6.967, 3.919, 20.067], [7.01, 5.702, 21.248], [0.023, 3.775, 20.227], [3.539, 1.461, 20.51], [8.014, 5.8, 14.156], [5.243, 9.81, 21.716], [7.388, 3.917, 14.447], [0.202, 5.548, 15.964], [-0.203, 0.562, 18.426], [8.773, 7.292, 18.784], [5.29, 2.738, 20.702], [1.741, 8.14, 22.856], [3.064, 5.13, 16.038], [4.923, 7.068, 14.129], [-0.139, 1.798, 16.752], [8.747, 7.234, 21.05], [8.738, 9.804, 21.73], [1.668, 7.882, 19.106], [9.227, 2.818, 14.194], [8.413, 3.649, 16.578], [3.772, 6.531, 13.704], [6.928, 1.467, 20.528], [5.18, 5.806, 17.872], [4.075, 3.165, 15.066], [10.158, 8.092, 13.816], [3.623, 4.432, 14.885], [1.974, 0.234, 17.595], [6.242, 4.931, 15.749], [7.185, 10.118, 17.907], [6.818, 2.004, 15.337], [2.372, 8.592, 13.648], [9.224, 10.482, 14.411], [6.33, 3.671, 12.805], [3.602, 5.146, 13.745], [2.281, 1.547, 17.88], [3.061, 1.452, 14.03], [1.978, 6.706, 10.834], [10.067, 6.121, 14.003]]}, "run_times": ["melt and quench of 2 cells with the learned potential PET-MAD, 64 runs (164 atoms): 2,029 to 5,369 s each on 4 vCPUs (AMD EPYC, Intel Xeon).", "r²SCAN relaxation, 127 runs (164 atoms): 110 to 740 s each on 16 vCPUs (AMD EPYC, Intel Xeon).", "HSE06 single point, 4 runs (164 atoms): 589 to 679 s each on 16 vCPUs (AMD EPYC)."]}